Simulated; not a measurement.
{"formula": "Nb4RuPt3", "space_group": "Pmmm", "property": "Bader charges", "method": {"name": "r²SCAN, with Bader's analysis of the density", "program": "our DFT code", "known_error": "In our tests on over 100 crystals, our DFT code's and VASP's mean charges of an element differed by 0.01 e in the median, and by about 0.3 e at most, in perchlorates, where our DFT code's match a calculation with all the electrons."}, "notes": ["Sites are numbered by element in the order of the structure's list, and are given only where an element's atoms differ by 0.05 e or more.", "A Bader charge is not an oxidation state: in a salt it's usually smaller, and in an alloy it also counts how the atoms share the space.", "Our own script averages the atoms' charges, and gives any maximum of the density on a bond between two like atoms of a non-metal or metalloid to those atoms.", "Electrons between the atoms, as in an electride, count as an atom's unless the density has a maximum there.", "The values leave out spin–orbit coupling."], "values": {"mean_charges_e": {"Nb": 1.11, "Ru": -0.68, "Pt": -1.26}, "charges_of_unlike_sites_e": {"Nb1": 1.04, "Nb2": 1.18, "Nb3": 1.11, "Pt1": -1.16, "Pt2": -1.3}, "mean_basin_volumes_Å3": {"Nb": 13.3, "Ru": 17.0, "Pt": 19.4}}, "structure": {"cell": {"a": 4.012, "b": 4.001, "c": 7.988}, "sites": [["Nb", "1a", 0, 0, 0], ["Nb", "1c", 0, 0, 0.5], ["Nb", "2s", 0.5, 0, 0.2445], ["Ru", "1f", 0.5, 0.5, 0], ["Pt", "1h", 0.5, 0.5, 0.5], ["Pt", "2r", 0, 0.5, 0.2524]], "relaxed_in": "r²SCAN", "starting_structure": "a calculated one from the Alexandria database"}, "ground_state": {"method": "r²SCAN", "program": "our DFT code", "energy_above_hull_meV_per_atom": 13, "magnetic_order": "none"}, "run_times": {"this_property": ["Our DFT code, r²SCAN single point with Bader charges (8 atoms, 648 k-points): 30 s on 4 vCPUs (AMD EPYC)."]}}